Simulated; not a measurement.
{"formula": "RbCaBr3", "space_group": "Pnma", "property": "lattice thermal conductivity", "of": {"temperature_K": 600}, "method": {"name": "the phonons' Boltzmann equation with three-phonon, four-phonon and isotope scattering, and wave-like tunnelling between branches, on forces from r²SCAN+rVV10", "program": "The DFT code, phono3py 4.13 and FourPhonon 1.3, with our own scripts for the force constants", "known_error": "In our tests near 300 K, some in PBEsol, crystals that were too anharmonic for this method or had imaginary modes came out at 0.3 to 4 times the measured value."}, "notes": ["The crystal is taken as perfectly ordered, and any mixing of its elements on one kind of site, as in a solid solution, would usually lower the conductivity, and greatly if their masses differ widely.", "An element's sites are numbered in the order in which the structure lists them.", "Wavevectors q are in the reciprocal axes of the conventional cell.", "The remaining notes are on the crystal's structure and ground state.", "The gap of a halide in r²SCAN+rVV10 is typically 25 to 35% too narrow, by our tests."], "caution": "Some of these results are doubtful; see the notes after them.", "values": {"conductivity_W_per_m_K": null}, "structure": {"cell": {"a": 8.028, "b": 11.119, "c": 7.648}, "sites": [["Rb", "4c", 0.0708, 0.25, 0.477], ["Ca", "4a", 0, 0, 0], ["Br", "4c", 0.4865, 0.25, 0.5843], ["Br", "8d", 0.1984, 0.5424, 0.6938]], "relaxed_in": "r²SCAN+rVV10", "starting_structure": "a calculated one from the Materials Cloud three-dimensional crystals database, as copied in the data set Massive Atomic Diversity"}, "ground_state": {"method": "r²SCAN+rVV10", "program": "dft", "energy_above_hull_meV_per_atom": 6, "magnetic_order": "none"}, "notes_on_the_results": {"notes": ["The conductivity isn't settled, since in displacements as large as thermal motion's at 600 K the cubic forces are 38.9% of the harmonic ones, and we trust force constants of the lattice at rest only up to 30%. The fitted force constants give no imaginary phonon.", "Its phonons' widths are on average 19.6% of their frequencies, counting none as over 100%, where we trust this perturbation theory only up to 8%. Without four-phonon scattering, whose calculated rates are unsure once they are so high, the mean width would be 8.4%. The solution itself came to 0.40 W/(m K), as a mean over directions. That and the figures below may be far off, and count as no values. In our tests, crystals that were too anharmonic mostly came out at 0.4 to 0.9 times their measured conductivities, but CuI at 4 times. The force constants were fitted to the forces in 70 randomly displaced supercells, with Born charges found by perturbation theory with r²SCAN.", "By direction, the solution came to 0.42 W/(m K) along a, 0.41 along b and 0.37 along c.", "The heat capacity is 1.21 MJ/(m³ K). In displacements as large as classical thermal motion's, the cubic forces are 39% of the harmonic ones. The strongest bonds set that figure, which says little of a loosely held atom. Over all the modes, most of which carry little heat, the phonons' widths are on average 19.6% of their frequencies, and would be 8.4% without four-phonon scattering. Four-phonon collisions make 33% of the scattering of those that carry the heat.", "Half of the heat is carried by phonons below 102 cm⁻¹, and nine tenths below 141, in a spectrum that reaches 247 and whose widest gap runs from 161 to 194. Half is carried by free paths of over 1.2 nm, in modes that hold 4.5% of the heat capacity. Half is carried by phonons that are faster than 1.7 km/s, and half by those that live longer than 0.57 ps. These medians follow whichever modes still carry the heat, so more scattering can raise them.", "By frequency, in steps of 20 cm⁻¹ from zero, the shares of the heat are 19, 13, 3, 7, 5, 26, 16 and 6%, with 5% above 160. By branch, counted from the lowest at each wavevector, the first 6 carry 9, 9, 10, 1, 1 and 1%, and the other 54 together 69%.", "These are the 8 modes with the largest shares of the heat on this mesh of 315 wavevectors, each with its number of equivalent wavevectors, its frequency, speed and lifetime, and their joint share: branch 3 at q = (1/7, 0, 0), ×2, 19 cm⁻¹, 3.0 km/s, 6.8 ps, 2.5%; branch 3 at q = (1/7, 1/5, 0), ×4, 27 cm⁻¹, 2.9 km/s, 2.4 ps, 1.4%; branch 1 at q = (1/7, 0, 0), ×2, 11 cm⁻¹, 1.8 km/s, 11 ps, 1.4%; branch 1 at q = (1/7, 1/5, 1/9), ×8, 14 cm⁻¹, 1.5 km/s, 5.1 ps, 1.3%; branch 3 at q = (0, 0, 1/9), ×2, 13 cm⁻¹, 2.5 km/s, 6.9 ps, 1.3%; branch 1 at q = (1/7, 0, 1/9), ×4, 10 cm⁻¹, 1.4 km/s, 9.1 ps, 1.2%; branch 2 at q = (0, 1/5, 0), ×2, 11 cm⁻¹, 1.7 km/s, 9.6 ps, 1.2%; branch 3 at q = (0, 1/5, 1/9), ×4, 24 cm⁻¹, 2.8 km/s, 2.0 ps, 1.0%. The modes nearest Γ also stand for the longer waves that the mesh misses, so their shares, and those of the lowest frequencies, depend on the mesh. The four-phonon rates are sampled at random, so the lifetime and share of a mode that is scattered mostly that way can be far off.", "It would be 28% higher without four-phonon scattering, 1% higher with one isotope of each element, and 1% lower by relaxation times, which treat every collision as resisting the flow. Tunnelling between modes gives 52% of it, or 0.21 W/(m K), which is left out of the shares of the heat above. Our own correction for the longest sound waves, which phono3py's mesh samples poorly, gives 3% of the conductivity. In grains of 100 nm, whose walls scatter every phonon, it is 0.39 W/(m K), or 98% as much. That includes 0.21 W/(m K) of tunnelling, which was calculated again with the walls' scattering added to the modes' widths. Of the heat in those grains, tunnelling aside, half is carried below 104 cm⁻¹ and nine tenths below 141, and the lowest three branches carry 26%. With tunnelling, the conductivity within such a grain is 0.41 W/(m K) along a, 0.40 along b and 0.36 along c. Tunnelling isn't calculated again for the mean values without four-phonon scattering and with one isotope of each element, but is held at 0.21 W/(m K).", "By the fitted force constants, the lowest optical mode at Γ is 32 cm⁻¹, with 70% of its kinetic energy on Br (68% on Br2) and 22% on Rb; and the lowest mode of the waves that double the cell, at q = (0, 1/2, 1/2), is 16 cm⁻¹, with 68% of its kinetic energy on Br (41% on Br1 and 27% on Br2) and 29% on Rb. Under 40 cm⁻¹ the fit can be off by tens of cm⁻¹, and can hide a weak instability. A mode can be low because its atoms are heavy, so these shares needn't show which atom is held most loosely.", "At 600 K its phonons are strongly damped. Heat then also shifts their frequencies, which is left out, and can change the value by a third or more.", "A separate calculation of its harmonic spectrum, by frozen waves, found no imaginary mode at its own wavevectors.", "The remaining notes are on the crystal's structure and ground state.", "The crystal lies 6 meV per atom above another structure of this formula, one built by analogy with a form of KCaBr₃, in space group Cmcm."]}, "run_times": {"this_property": ["Drawing of randomly displaced supercells: 1 s on 4 vCPUs (AMD EPYC).", "r²SCAN+rVV10 single point, 74 runs: from 8 s (60 atoms, 2 k-points) to 33 s (100 atoms, 4 k-points) on 16 vCPUs (AMD EPYC), summing to 19 min.", "r²SCAN DFPT permittivity and Born charges with their ground state (20 atoms, 18 k-points, further k-points of its own for the field's response): 18 s on 16 vCPUs (AMD EPYC).", "phono3py and FourPhonon, phonon Boltzmann transport with three-phonon scattering and randomly sampled four-phonon processes, after a fit of force constants to given forces (20 atoms, 315 three-phonon q-points): 4.1 min on 16 vCPUs (Intel Xeon).", "Together these used 6.3 vCPU-hours."]}}